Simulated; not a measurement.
{"formula": "Lu3TaO7", "space_group": "Pnma", "property": "Bader charges", "method": {"name": "r²SCAN, with Bader's analysis of the density", "program": "our DFT code", "known_error": "In our tests on over 100 crystals, our DFT code's and VASP's mean charges of an element differed by 0.01 e in the median, and by about 0.3 e at most, in perchlorates, where our DFT code's match a calculation with all the electrons."}, "notes": ["Sites are numbered by element in the order of the structure's list, and are given only where an element's atoms differ by 0.05 e or more.", "A Bader charge is not an oxidation state: in a salt it's usually smaller, and in an alloy it also counts how the atoms share the space.", "Our own script averages the atoms' charges, and gives any maximum of the density on a bond between two like atoms of a non-metal or metalloid to those atoms.", "The values leave out spin–orbit coupling.", "The remaining notes are on the crystal's structure and ground state.", "In a wide-gap oxide of Ti, V, Nb, Ta, Mo or W, the gap in r²SCAN is typically 0 to 15% below the measured edge of absorption, by our tests.", "With spin–orbit coupling a gap in r²SCAN is usually too narrow, so it needn't be nearer the real one than the gap without."], "caution": "The crystal's structure or ground state is in some doubt; see the notes after the results.", "structure": {"cell": {"a": 7.274, "b": 10.344, "c": 7.428}, "sites": [["Lu", "4c", 0.0177, 0.25, 0.2015], ["Lu", "8d", 0.2483, 0.021, 0.5322], ["Ta", "4c", 0.0024, 0.25, 0.7496], ["O", "4c", 0.2489, 0.25, 0.6552], ["O", "8d", 0.0401, 0.1239, 0.9558], ["O", "8d", 0.0433, 0.6082, 0.4098], ["O", "8d", 0.2405, 0.6158, 0.7681]], "relaxed_in": "r²SCAN", "starting_structure": "a calculated one from the Materials Project"}, "values": {"mean_charges_e": {"Lu": 2.23, "Ta": 3.02, "O": -1.39}, "charges_of_unlike_sites_e": {"O1": -1.35, "O2": -1.39, "O3": -1.34, "O4": -1.45}, "mean_basin_volumes_Å3": {"Lu": 12.1, "Ta": 8.7, "O": 13.5}}, "ground_state": {"method": "r²SCAN", "program": "our DFT code", "energy_above_hull_meV_per_atom": 31, "magnetic_order": "none"}, "notes_on_the_results": {"notes": ["The remaining notes are on the crystal's structure and ground state.", "Another structure of this formula, one built by analogy with a form of Er₃TaO₇, in space group P-1, lies 22 meV per atom below the crystal.", "The ground state's band edges weren't searched for again with spin–orbit coupling, so its gap with that may be too wide."]}, "run_times": {"this_property": ["Our DFT code, r²SCAN single point with Bader charges (44 atoms, 72 k-points): 61 s on 16 vCPUs (Intel Xeon)."]}}